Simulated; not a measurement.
{"formula": "C6H7ClN2O3", "space_group": "P2_1/c", "property": "electric field gradients and quadrupole couplings", "method": {"name": "r²SCAN+rVV10", "program": "dft", "known_error": "In our tests on 74 crystals, 83 quadrupole couplings of various elements lay typically 10% from the measured ones, and within 25% four times in five, though small ones can be far off."}, "notes": ["The gradients are for atoms at rest. Vzz is the tensor's principal value of largest size. A coupling is the size of eQVzz/h, for the isotope's tabulated quadrupole moment Q (Stone, IAEA, INDC(NDS)-0833, 2021). A site's number counts its element's sites in the structure's order.", "Our tests had no ²H, and no ¹⁴N in a molecule. Where water or a CH₃, NH₃ or NH₄ group turns, a measured coupling is an average, and can be far smaller.", "The remaining notes are on the crystal's structure and ground state.", "In a crystal of molecules, the gap in r²SCAN+rVV10 was typically 35 to 45% narrower than by G₀W₀ in our tests."], "caution": "Some of these results are doubtful; see the notes after them.", "values": {"sites": {"C1": {"Vzz_1e21_V_per_m2": -3.83, "asymmetry": 0.87}, "C2": {"Vzz_1e21_V_per_m2": 2.42, "asymmetry": 0.67}, "C3": {"Vzz_1e21_V_per_m2": 3.56, "asymmetry": 0.95}, "C4": {"Vzz_1e21_V_per_m2": -3.35, "asymmetry": 0.65}, "C5": {"Vzz_1e21_V_per_m2": 2.54, "asymmetry": 0.6}, "C6": {"Vzz_1e21_V_per_m2": 5.65, "asymmetry": 0.09}, "H1": {"Vzz_1e21_V_per_m2": 2.46, "asymmetry": 0.05, "isotope": "2H", "quadrupole_coupling_size_MHz": 0.17, "highest_NQR_line_MHz": 0.13}, "H2": {"Vzz_1e21_V_per_m2": 2.02, "asymmetry": 0.18, "isotope": "2H", "quadrupole_coupling_size_MHz": 0.14, "highest_NQR_line_MHz": 0.111}, "H3": {"Vzz_1e21_V_per_m2": 2.64, "asymmetry": 0.1, "isotope": "2H", "quadrupole_coupling_size_MHz": 0.183, "highest_NQR_line_MHz": 0.141}, "H4": {"Vzz_1e21_V_per_m2": 2.64, "asymmetry": 0.11, "isotope": "2H", "quadrupole_coupling_size_MHz": 0.183, "highest_NQR_line_MHz": 0.142}, "H5": {"Vzz_1e21_V_per_m2": 2.79, "asymmetry": 0.07, "isotope": "2H", "quadrupole_coupling_size_MHz": 0.193, "highest_NQR_line_MHz": 0.148}, "H6": {"Vzz_1e21_V_per_m2": 2.74, "asymmetry": 0.11, "isotope": "2H", "quadrupole_coupling_size_MHz": 0.189, "highest_NQR_line_MHz": 0.147}, "H7": {"Vzz_1e21_V_per_m2": 2.68, "asymmetry": 0.09, "isotope": "2H", "quadrupole_coupling_size_MHz": 0.185, "highest_NQR_line_MHz": 0.143}, "O1": {"Vzz_1e21_V_per_m2": 16.3, "asymmetry": 0.33, "isotope": "17O", "quadrupole_coupling_size_MHz": 10.1, "highest_NQR_line_MHz": 2.96}, "O2": {"Vzz_1e21_V_per_m2": -21.5, "asymmetry": 0.75, "isotope": "17O", "quadrupole_coupling_size_MHz": 13.3, "highest_NQR_line_MHz": 3.67}, "O3": {"Vzz_1e21_V_per_m2": -23.2, "asymmetry": 0.59, "isotope": "17O", "quadrupole_coupling_size_MHz": 14.3, "highest_NQR_line_MHz": 4.06}, "N1": {"Vzz_1e21_V_per_m2": 2.7, "asymmetry": 0.1, "isotope": "14N", "quadrupole_coupling_size_MHz": 1.33, "highest_NQR_line_MHz": 1.03}, "N2": {"Vzz_1e21_V_per_m2": -1.72, "asymmetry": 0.19, "isotope": "14N", "quadrupole_coupling_size_MHz": 0.851, "highest_NQR_line_MHz": 0.678}, "Cl": {"Vzz_1e21_V_per_m2": 3.03, "asymmetry": 0.28, "Vzz_axis": "towards a neighbouring H", "isotope": "35Cl", "quadrupole_coupling_size_MHz": 5.99, "highest_NQR_line_MHz": 3.03}}}, "structure": {"cell": {"a": 10.098, "b": 7.049, "c": 12.249, "beta": 120.66}, "sites": [["C", "4e", 0.1493, 0.0855, 0.005], ["C", "4e", 0.2034, 0.108, 0.1318], ["C", "4e", 0.2375, 0.7276, 0.5343], ["C", "4e", 0.2795, 0.5427, 0.7165], ["C", "4e", 0.294, 0.7145, 0.663], ["C", "4e", 0.3392, 0.1583, 0.3897], ["H", "4e", 0.0874, 0.1973, 0.936], ["H", "4e", 0.1229, 0.5865, 0.3599], ["H", "4e", 0.1824, 0.2419, 0.1638], ["H", "4e", 0.222, 0.2107, 0.3489], ["H", "4e", 0.2446, 0.6436, 0.9899], ["H", "4e", 0.393, 0.1379, 0.4914], ["H", "4e", 0.4079, 0.2456, 0.8686], ["O", "4e", 0.337, 0.5283, 0.8392], ["O", "4e", 0.3874, 0.4834, 0.1817], ["O", "4e", 0.4227, 0.6212, 0.3522], ["N", "4e", 0.1682, 0.5794, 0.4592], ["N", "4e", 0.3729, 0.6191, 0.238], ["Cl", "4e", 0.0309, 0.5117, 0.1819]], "relaxed_in": "r²SCAN+rVV10", "starting_structure": "a measured one from the Crystallography Open Database"}, "ground_state": {"method": "r²SCAN+rVV10", "program": "dft", "energy_above_hull_meV_per_atom": 419, "magnetic_order": "none"}, "notes_on_the_results": {"notes": ["By Löwdin's projections, Cl's p orbital along the axis of Vzz holds 1.85 electrons, and the two across it 1.93 each on average. These counts move charge from anions to cations, so they compare only between sites with like neighbours, and to about 0.03 electron. In our tests an imbalance of under 0.2 electron followed the gradient poorly.", "Where the asymmetry is near 1, Vzz's sign and axis say little.", "The remaining notes are on the crystal's structure and ground state.", "Its volume ends 7% smaller than in the measured structure from which it began. The calculation leaves out thermal and zero-point expansion."]}, "run_times": {"this_property": ["r²SCAN+rVV10 single point with electric field gradients (76 atoms, 54 k-points): 46 s on 16 vCPUs (Intel Xeon).", "r²SCAN+rVV10 single point (76 atoms, 54 k-points): 88 s on 16 vCPUs (Intel Xeon).", "Together these used 36 vCPU-minutes."]}}